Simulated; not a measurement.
{"formula": "Y4Ni2GaGe4", "space_group": "C2/m", "property": "plasma frequency and Fermi velocity", "method": {"name": "r²SCAN", "program": "The DFT code and BoltzTraP2 26.3.1", "known_error": "In our tests on 28 metals, its plasma frequencies missed the measured ones by 13% in the median and were mostly too high, most of all in the magnets Fe and FeSn, at 1.7 and 2.6 times the measured."}, "notes": ["BoltzTraP2 interpolated the bands from 2119 irreducible k-points. The sums over the Fermi surface are at 300 K, without spin–orbit coupling. The plasma frequency is Drude's, unscreened. All electrons are taken to have one mean free path λ, which isn't calculated. Correlations that make electrons heavier are left out."], "values": {"plasma_frequency_eV": 2.59, "rms_fermi_velocity_1e5_m_per_s": 3.91, "resistivity_times_mean_free_path_1e-16_ohm_m2": 30.4, "lowest_plasma_frequency_eV": 2.07, "highest_plasma_frequency_eV": 2.94, "resistivity_times_mean_free_path_along_best_axis_1e-16_ohm_m2": 24.5, "resistivity_times_mean_free_path_along_worst_axis_1e-16_ohm_m2": 42.1}, "structure": {"cell": {"a": 15.323, "b": 4.217, "c": 6.925, "beta": 107.99}, "sites": [["Y", "4i", 0.3485, 0, 0.0589], ["Y", "4i", 0.4088, 0, 0.6132], ["Ni", "4i", 0.2146, 0, 0.6519], ["Ga", "2a", 0, 0, 0], ["Ge", "4i", 0.0629, 0, 0.6662], ["Ge", "4i", 0.2073, 0, 0.2806]], "relaxed_in": "r²SCAN", "starting_structure": "a calculated one, made by putting other elements into a structure from the Materials Project or the Crystallography Open Database and relaxing it with the learned potential PET-OMat"}, "ground_state": {"method": "r²SCAN", "program": "dft", "energy_above_hull_meV_per_atom": 12, "magnetic_order": "none"}, "notes_on_the_results": {"notes": ["The plasma frequency is 2.94 eV along b, 2.68 at 22° from [101] and 2.07 at 21° from [10−1], with a root mean square of 2.59. On their own k-mesh, these sums have 0.32 states per eV and atom at the Fermi level.", "The resistivity times λ is 24.5 × 10⁻¹⁶ Ω m² along b, 29.2 at 21° from [101] and 42.1 at 22° from [10−1], with a harmonic mean of 30.4."]}, "run_times": {"this_property": ["r²SCAN single point with band energies, 8 runs (11 atoms, 225 k-points): from 9 s (bands at 112 k-points) to 36 s (bands at 1,060 k-points) on 16 vCPUs (AMD EPYC), summing to 3.4 min.", "BoltzTraP2, band interpolation and Boltzmann transport, 4 runs (11 atoms, 6 bands): from 2 s (282 irreducible k-points) to 21 s (2,119 irreducible k-points) on 4 vCPUs (AMD EPYC), summing to 31 s.", "Together these used 56 vCPU-minutes."]}}